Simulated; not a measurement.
{"formula": "Sr2Ag2RuO6", "space_group": "C2/m", "property": "orbital make-up of the electronic states", "method": {"name": "r²SCAN, with Löwdin's projections of the states", "program": "our DFT code", "known_error": "In our tests on 61 crystals, our DFT code and VASP agreed within 0.05 eV on a centre and 1 point on a share nine times in ten, but another choice of orbitals often changes a share by 10 to 60% of itself, and typically moves a centre by 0.1 eV, or by 0.3 for an early metal's d and 0.7 for a metal's p."}, "notes": ["Our DFT code projects the states on free atoms' orbitals, made orthogonal by Löwdin's method, and our own script averages over energy, so counts and shares are approximate.", "A shell's centre is the mean energy of the middle 80% of its filled states, over all its element's atoms, and its marks are the means around their 10% and 90% points. Its count includes its share of the bonds, so a formally empty shell has one too.", "What a shell has below the lowest energy that is counted, as in the 2s bands of N, O and F, is left out, so its count can be short.", "Energies are from the Fermi level, and states are counted down to −12 eV. A shell may have gaps between its marks, so its centre is a mean and needn't be a level. Weight in a distant band can pull a mark far out, and the centre too.", "Densities of states are of both spins, and are converged to about 5%, except beside narrow peaks and in dips. Those at the Fermi level are averaged over about 0.1 eV, so beside a steep edge they take in its tail.", "The rest of the states lies in shells that aren't named, such as most elements' outer s, or in no orbital, as between the atoms. Most metals' empty p shells aren't projected on, so their neighbours' counts and shares take in part of that weight.", "The empty d shell of Sr is projected on for the shares, and not for the counts.", "The d shell of Sr is wide enough to take in part of the neighbours' states, so its weight at the Fermi level can be too high.", "The remaining notes are on the crystal's structure and ground state.", "Without a U, r²SCAN can turn an insulating oxide or halide with moments into a metal.", "r²SCAN can give a metal moments that are too large, or that the real one lacks, and can choose the wrong order."], "caution": "The crystal's structure or ground state is in some doubt; see the notes after the results.", "values": {"filled_shells": {"Ag 4d": {"electrons_per_atom": 9.7, "centre_eV": -2.85, "lower_mark_eV": -4.5, "upper_mark_eV": -1.2}, "Ru 4d": {"electrons_per_atom": 5.4, "centre_eV": -4.74, "lower_mark_eV": -6.2, "upper_mark_eV": -0.7}, "O 2p": {"electrons_per_atom": 5.0, "centre_eV": -2.87, "lower_mark_eV": -5.5, "upper_mark_eV": -0.9}}, "states_at_the_fermi_level_per_eV_per_atom": 0.47, "mean_states_per_eV_per_atom_in_ranges_from_the_fermi_level": {"−1.5 to 0 eV": 0.69, "−0.3 to 0 eV": 0.4, "0 to 0.3 eV": 0.3, "0 to 1.5 eV": 0.24}, "shares_at_the_fermi_level_percent": {"O 2p": 49, "Ru 4d": 36, "Ag 4d": 6, "Sr 4d": 3, "the rest": 6}, "states_at_the_fermi_level_per_eV_per_atom_of_its_element": {"Ag 4d": 0.15, "Sr 4d": 0.082, "Ru 4d": 1.83, "O 2p": 0.42}}, "structure": {"cell": {"a": 6.029, "b": 10.574, "c": 6.229, "beta": 96.87}, "sites": [["Ag", "4g", 0, 0.1362, 0], ["Sr", "4h", 0, 0.3346, 0.5], ["Ru", "2c", 0, 0, 0.5], ["O", "4i", 0.2796, 0, 0.663], ["O", "8j", 0.11, 0.1366, 0.324]], "relaxed_in": "r²SCAN", "starting_structure": "a calculated one from the Alexandria database"}, "ground_state": {"method": "r²SCAN", "program": "our DFT code", "energy_above_hull_meV_per_atom": 146, "magnetic_order": "ferromagnetic", "kind_of_order_is_decided_in_this_method": false}, "notes_on_the_results": {"notes": ["Within 1.5 eV of the Fermi level the density of states, per eV and atom and averaged over about 0.1 eV, is highest (1.05) at −1.05 eV. Unaveraged, it is under 0.002, as in a gap or a very light band, from about +0.32 to +0.57 eV.", "The remaining notes are on the crystal's structure and ground state.", "The magnetic order is undecided, since the lowest states are too close to rank with confidence.", "The ground state leaves out spin–orbit coupling, which is strong on Ru, and can change or remove the moments, and with them the order and any gap."]}, "run_times": {"this_property": ["Our DFT code, r²SCAN single point with density of states, 2 runs (11 atoms, 294 k-points, 1,859-point k-mesh for the density of states, spin-polarised): 88 to 91 s each on 16 vCPUs (AMD EPYC).", "Of these, the runs added for the analysis of the shells (methods run: r²SCAN) used 24 vCPU-minutes.", "Of these, the runs added for the analysis of the Fermi level (methods run: r²SCAN) used 23 vCPU-minutes.", "A calculation may also rest on runs that weren't added for it."]}}